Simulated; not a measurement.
{"material": "amorphous Si₃₇B₃₄P₂₉ oxide", "nominal_atomic_percent": {"B": 11.43, "O": 66.39, "P": 9.75, "Si": 12.44}, "how_its_cells_were_made": "The learned potential PET-MAD-S 1.6 cooled 6 melts of about 102 atoms (starting temperature 3800 to 4500 K) at 100 to 120 K/ps, with its pressure corrected to DFT's, to 45% of their starting temperature, and then to 300 K in a few ps. VASP, in r²SCAN+rVV10 without spin, then relaxed each glass's atoms and volume at 0 K. Springs kept the hot anions from pairing. So fast a quench leaves more disorder than a real glass has, and the composition may really crystallise or unmix.", "cell": "Number 3 of 6. One cell's values scatter about the glass's.", "atoms_in_the_cell": {"B": 12, "O": 67, "P": 10, "Si": 12}, "structure": {"method": "A learned potential's quench, last relaxed in r²SCAN+rVV10 by our DFT code.", "cubic_cell_side_angstrom": 11.157, "positions_angstrom": {"B": [[2.66, 6.33, 8.67], [5.09, 2.91, 4.06], [10.8, 2.78, 1.21], [1.08, 8.37, 4.63], [10.56, 0.14, 9.35], [0.37, 5.63, 7.62], [9.08, 6.1, 0.79], [7.42, 4.08, 9.08], [9.85, 8.2, 0.61], [4.02, 2.5, 6.32], [1.78, 10.1, 3.13], [1.06, 8.72, 1.27]], "O": [[8.46, 5.06, 1.35], [7.03, 9.55, 1.83], [0.03, 8.42, 0.46], [3.45, 9.81, 6.81], [5.93, 9.37, 4.12], [4.84, 5.44, 6.48], [7.34, 3.73, 10.47], [1.9, 0.26, 3.43], [5.49, 7.79, 2.28], [0.6, 4.45, 4.18], [1.21, 8.38, 6.04], [6.91, 9.93, 6.25], [4.44, 7.75, 0.02], [9.25, 7.59, 8.68], [2.65, 4.95, 2.14], [2.95, 0.27, 8.84], [9.59, 11.13, 4.91], [3.9, 3.33, 7.43], [3.84, 5.4, 8.83], [10.92, 8.89, 4.22], [9.65, 2.91, 0.51], [8.95, 8.79, 10.95], [0.2, 5.78, 6.27], [6.28, 2.29, 4.25], [10.05, 1.36, 9.05], [1.4, 9.34, 8.3], [2.73, 9.4, 10.5], [9.41, 7.22, 1.47], [8.32, 8.87, 4.52], [0.27, 1.83, 4.58], [3.03, 7.41, 7.87], [1.09, 6.92, 4.16], [7.88, 5.5, 8.88], [3.88, 1.18, 6.48], [8.89, 2.37, 4.05], [5.41, 10.99, 8.14], [9.62, 6.0, 10.62], [4.55, 10.18, 2.16], [4.48, 5.73, 4.0], [7.38, 2.84, 1.85], [2.11, 9.11, 3.96], [11.07, 1.67, 1.98], [5.01, 5.64, 1.36], [3.83, 7.63, 5.46], [10.31, 5.4, 8.31], [6.65, 7.43, 5.69], [9.93, 10.15, 8.91], [8.31, 0.2, 0.51], [7.42, 9.45, 8.83], [1.5, 5.59, 8.31], [7.84, 0.68, 7.72], [2.55, 5.39, 5.56], [2.38, 6.84, 10.1], [4.21, 3.05, 5.09], [2.16, 2.66, 2.72], [2.93, 3.2, 0.33], [5.99, 4.19, 8.41], [7.47, 0.47, 2.94], [4.82, 3.49, 2.85], [0.59, 3.81, 1.14], [9.36, 10.09, 2.47], [6.8, 7.0, 0.16], [2.22, 7.88, 1.19], [1.11, 9.86, 1.94], [8.21, 3.2, 8.32], [9.73, 2.05, 6.55], [0.61, 0.01, 10.02]], "P": [[4.68, 4.62, 7.84], [8.09, 10.75, 1.81], [3.91, 6.18, 5.39], [2.12, 3.6, 1.46], [5.56, 7.01, 0.9], [5.65, 9.35, 2.59], [1.04, 5.62, 4.94], [9.24, 6.11, 9.12], [2.9, 7.94, 10.97], [6.95, 8.77, 5.23]], "Si": [[1.88, 10.37, 9.42], [9.63, 9.75, 4.09], [2.34, 8.66, 7.11], [6.9, 10.56, 7.77], [1.04, 1.58, 3.18], [8.94, 1.84, 7.95], [8.88, 9.05, 9.37], [7.53, 2.08, 3.25], [8.18, 3.59, 0.67], [9.91, 1.57, 5.04], [3.92, 11.14, 7.57], [4.2, 4.94, 2.61]]}}, "density": {"method": "The volume that VASP's r²SCAN+rVV10 gave after the learned potential's quench.", "known_error": "It was 4% from the measured density (root mean square) in 45 oxide glasses and dense films.", "g_per_cm3": 2.21}, "thermal_conductivity": {"method": "Calculated by the harmonic theory of Allen and Feldman, in r²SCAN+rVV10 without spin, by our plane-wave PAW DFT code. That relaxed the cell's atoms again at its volume, to 0.003 eV/Å, and found its force constants by perturbation theory, at 500 eV and Γ. They were interpolated to 4×4×4 wavevectors, with the long-ranged forces of the Born charges. A mode's diffusivity sums its couplings to the others by the heat flux, and we gave that sum's delta function a Gaussian's standard deviation of 1.7 meV, which is four spacings of the lower half of the modes. The modes have Bose–Einstein statistics, and the structure is frozen at every temperature. Anharmonicity, the long free paths of sound waves, any electrons' heat and a film's interfaces are left out.", "known_error": "It usually reads low, and it failed its check on films. For about 55 bulk oxide glasses at room temperature, it gave a median 0.8 of the measured value, and 0.65 to 1.1 for eight in ten. About a quarter of those were measured as diffusivities, which we multiplied by our own heat capacities. For 19 oxide and nitride films the median was 0.8 too, but that range was 0.5 to 1.6, and it predicted the changes between one laboratory's films no better than assuming none. In–Zn and In–Ga–Zn oxides read 0.45 to 0.75, and no oxide of Hf or Zr could be checked. Other temperatures are nearly unchecked, and the cold values can be much lower still, as Si₃N₄'s was at 100 K.", "cautions": ["Some of these results are doubtful; see the notes after them."], "at_300_k_w_per_m_k": 0.682, "along_x_y_and_z_at_300_k_w_per_m_k": [0.697, 0.728, 0.621], "by_temperature_w_per_m_k": {"100 K": 0.345, "150 K": 0.469, "200 K": 0.56, "250 K": 0.628, "300 K": 0.682, "400 K": 0.76, "500 K": 0.811, "600 K": 0.846}, "notes_on_the_results": {"cautions": ["In this cell, some interpolated modes away from Γ are imaginary, and are left out."]}}, "dielectric_response": {"method": "Perturbation theory in r²SCAN+rVV10 by our DFT code, on a shifted 2×2×2 mesh, with the ions' part from the harmonic modes at Γ. One soft mode can dominate that part in a cell.", "known_error": "These weren't themselves checked against measurements. In 356 oxide cells both constants were a median 2% above those of a method in VASP, whose static constant erred by about 25% against measured oxides. That one was 1.6 to 1.8 times too high for five of nine films with much La or Zr, and only 0.4 to 0.6 of the four highest measured constants, those of Nb₂O₅, SrTa₂O₆, LaLuO₃ and a bismuth borate.", "electronic_dielectric_constant": 2.2, "static_dielectric_constant": 4.17, "mean_born_charges_e": {"B": 2.42, "O": -1.55, "P": 3.5, "Si": 3.3}}, "run_times": ["r²SCAN+rVV10 relaxation, perturbation theory with a field and Allen–Feldman sums in our DFT code (101 atoms): 363 s on 16 vCPUs (AMD EPYC)."]}